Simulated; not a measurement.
{"formula": "CoF2", "space_group": "P4_2/mnm", "property": "relaxed structure and ground state", "method": {"name": "LDA", "program": "dft", "in_general": "The crystal is relaxed with density functional theory in a plane-wave PAW code, using LDA, the local density approximation, with spin. DFT starts from a learned potential's guess (PET-MAD or PET-OMat) where that lies near the starting structure, and from the starting structure too where the guess goes far. A few collinear magnetic orders are tried wherever a moment survives, and the relaxation keeps the starting symmetry unless such an order lowers it. All this is at 0 K, for perfectly ordered crystals, without zero-point energy, spin–orbit coupling, a Hubbard U or long-range dispersion forces.", "caveats": ["The ground state's runs didn't search the filling of the open d or f shell, so a state of lower energy, perhaps with a gap, may have been missed.", "Its PAW files were made for PBE, and in tests two programs' LDA formation energies typically differed by 0.01 eV per atom, and by 0.02 in oxides."]}, "values": {"volume_Å3_per_atom": 10.59, "density_g_per_cm3": 5.06, "formation_energy_eV_per_atom": -1.738, "band_gap_eV": 0.0, "magnetic_order": "antiferromagnetic", "net_spin_moment_μB_per_formula_unit": 0.0, "largest_atomic_spin_moment_μB": 2.37}, "structure": {"cell": {"a": 4.773, "c": 2.789}, "sites": [["Co", "2a", 0, 0, 0], ["F", "4f", 0.2917, 0.2917, 0]], "relaxed_in": "LDA", "starting_structure": "a measured one from the Crystallography Open Database", "before_relaxation": {"space_group": "P4_2/mnm", "cell": {"a": 4.696, "c": 3.179}, "sites": [["Co", "2a", 0, 0, 0], ["F", "4f", 0.3034, 0.3034, 0]]}}, "measured": ["Measured at 293 K: a = 4.696 Å and c = 3.179 Å (O'Toole and Streltsov, Acta Crystallographica B, 2001; COD 2103614). The relaxed volume is 9.4% smaller. In the measured cell, the relaxed fractional coordinates put every atom within 0.08 Å of its measured place."], "notes_on_the_results": {"notes": ["Relaxed CoF₂: space group P4_2/mnm, 6 atoms in the primitive cell, 10.59 Å³ per atom, 5.06 g/cm³", "Neighbours: Co has 6 F (2 at 1.97 and 4 at 1.98 Å) [CoF₆ octahedron]. F has 3 Co (1 at 1.97 and 2 at 1.98 Å). The shortest Co–Co distance is 2.79 Å.", "Formation energy: −1.738 eV per atom, from ferromagnetic hcp Co (space group P6_3/mmc) and F₂ molecules.", "Magnetism: antiferromagnetic, with no net moment. Spins are parallel out to 2.79 Å, and opposed in all of the Co–Co pairs at 3.65 Å and in none at 4.77 Å. The spins form alternating (100) layers, 2.4 Å apart. The moments within atomic spheres, whose radii are about 0.4 of each atom's shortest bond and so grow with it, are Co ±2.37, F ±0.05 μB.", "This is the lowest state found from 21 collinear starts. On one structure close to the final one, rougher runs with fewer k-points give the states these energies in meV per Co, by the share of Co–Co pairs that are opposed: this order (none at 2.86 Å, all at 3.64 Å and none at 4.73 Å), −21; none at 2.86 Å, half at 3.64 Å and all at 4.73 Å, −21; parallel, 0; all at 2.86 Å, half at 3.64 Å and all at 4.73 Å, +69. With each relaxed and with the full k-points, this state lies 17.3 meV per Co below parallel spins. The list leaves out further states, from +73 up.", "Band gap (LDA): none, so it is a metal. The density of states at the Fermi level, averaged over about 0.1 eV, is 1.66 per eV per atom."]}, "run_times": {"this_calculation": ["LDA single point, 31 runs: from 1 s (6 atoms, 300 k-points, light settings) to 23 s (24 atoms, 100 k-points, spin-polarised, light settings) on 4 vCPUs (AMD EPYC), summing to 4.0 min.", "LDA single point, 3 runs (spin-polarised): from 8 s (24 atoms, 128 k-points, light settings) to 17 s (12 atoms, 704 k-points) on 16 vCPUs (AMD EPYC), summing to 34 s.", "LDA relaxation, 2 runs (6 atoms, spin-polarised): 34 s (512 k-points, 8 steps) and 43 s (576 k-points, 6 steps) on 4 vCPUs (AMD EPYC).", "LDA relaxation, 2 runs (spin-polarised): 60 s (12 atoms, 288 k-points, 7 steps) and 3.1 min (24 atoms, 150 k-points, 9 steps) on 16 vCPUs (AMD EPYC).", "LDA single point with band energies (6 atoms, 1,408 k-points, bands at 500 k-points, spin-polarised): 11 s on 16 vCPUs (AMD EPYC).", "Together these used 99 vCPU-minutes."]}}